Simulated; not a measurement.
{"formula": "SrPt4Sn12", "space_group": "Im-3", "property": "Bader charges", "method": {"name": "r²SCAN, with Bader's analysis of the density", "program": "our DFT code", "known_error": "In our tests on over 100 crystals, our DFT code's and VASP's mean charges of an element differed by 0.01 e in the median, and by about 0.3 e at most, in perchlorates, where our DFT code's match a calculation with all the electrons."}, "notes": ["A Bader charge is not an oxidation state: in a salt it's usually smaller, and in an alloy it also counts how the atoms share the space.", "Our own script averages the atoms' charges, and gives any maximum of the density on a bond between two like atoms of a non-metal or metalloid to those atoms.", "Electrons between the atoms, as in an electride, count as an atom's unless the density has a maximum there.", "The values leave out spin–orbit coupling.", "The remaining notes are on the crystal's structure and ground state.", "r²SCAN puts grey tin, the reference for Sn, about 0.1 eV per atom too far below white tin, the metal (against the real difference in Mehl et al., arXiv:2010.07168). So a metal's formation energy can be about 0.1 eV too high for each Sn atom, as our fit to measured intermetallics also finds, with a wide scatter. That changes its energy above the hull only where elemental Sn is a competing phase."], "values": {"mean_charges_e": {"Sr": 1.41, "Pt": -1.25, "Sn": 0.3}, "mean_basin_volumes_Å3": {"Sr": 20.9, "Pt": 25.5, "Sn": 25.3}}, "structure": {"cell": {"a": 9.484}, "sites": [["Sr", "2a", 0, 0, 0], ["Pt", "8c", 0.25, 0.25, 0.25], ["Sn", "24g", 0, 0.1586, 0.3451]], "relaxed_in": "r²SCAN", "starting_structure": "a calculated one from the Alexandria database"}, "ground_state": {"method": "r²SCAN", "program": "our DFT code", "energy_above_hull_meV_per_atom": 3, "magnetic_order": "none"}, "run_times": {"this_property": ["Our DFT code, r²SCAN single point with Bader charges (17 atoms, 6×6×6 k-mesh): 51 s on 4 vCPUs (Intel Xeon)."]}}